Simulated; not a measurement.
{"formula": "ZnIn2GeN4", "space_group": "I-42m", "property": "lattice thermal conductivity", "of": {"temperature_K": 300}, "method": {"name": "the phonons' Boltzmann equation with three-phonon, four-phonon and isotope scattering, and wave-like tunnelling between branches, on forces from r²SCAN", "program": "The DFT code, phono3py 4.13 and FourPhonon 1.3, with our own scripts for the force constants", "known_error": "In our test of r²SCAN near 300 K on 44 crystals that are bonded in three dimensions, it lay typically 13% above single crystals' measured values and 50% above polycrystals', and one in ten was off by a factor of 2."}, "notes": ["The crystal is taken as perfectly ordered, and any mixing of its elements on one kind of site, as in a solid solution, would usually lower the conductivity, and greatly if their masses differ widely.", "The conductivity is a mean over directions, for the perfect lattice as it is at 0 K, whether or not that survives to this temperature.", "The force constants were fitted to the forces in 140 randomly displaced supercells, with Born charges found by perturbation theory with r²SCAN.", "The strongest bonds set the cubic forces' share, which says little of a loosely held atom.", "The carriers' medians are weighted by the heat that each mode carries, and that of the free path needn't be the product of the other two. These medians follow whichever modes still carry the heat, so more scattering can raise them.", "Branches are counted from the lowest at each wavevector.", "The phonons' mesh has 1,210 wavevectors, and a listed mode's share of the heat is that of all its equivalent wavevectors together. The modes nearest Γ also stand for the longer waves that the mesh misses, so their shares, and those of the lowest frequencies, depend on the mesh.", "The grains' walls are taken to scatter every phonon. The values by axis within one grain have the bulk crystal's tunnelling.", "Wavevectors q are in the reciprocal axes of the conventional cell."], "structure": {"cell": {"a": 4.774, "c": 9.396}, "sites": [["Zn", "2a", 0, 0, 0], ["In", "4d", 0, 0.5, 0.25], ["Ge", "2b", 0, 0, 0.5], ["N", "8i", 0.2318, 0.2318, 0.3896]], "relaxed_in": "r²SCAN", "starting_structure": "a calculated one from the Alexandria database"}, "values": {"conductivity_W_per_m_K": 39, "isotopically_pure_conductivity_W_per_m_K": 40, "conductivity_in_100_nm_grains_W_per_m_K": 14, "conductivity_by_axis_within_one_100_nm_grain_W_per_m_K": {"a": 15, "b": 15, "c": 12}, "frequency_below_which_heat_is_carried_in_100_nm_grains_cm-1": {"50%": 94, "90%": 167}, "percent_of_heat_by_the_lowest_three_branches_in_100_nm_grains": 70, "lattice_thermal_diffusivity_mm2_per_s": 17, "isochoric_heat_capacity_MJ_per_m3_K": 2.32, "heat_carriers": {"median_free_path_nm": 210, "median_speed_km_per_s": 3.2, "median_lifetime_ps": 56, "percent_of_heat_capacity_that_carries_half_the_heat": 1.2}, "frequency_below_which_heat_is_carried_cm-1": {"50%": 69, "90%": 131}, "percent_of_heat_by_frequency_cm-1": {"0 to 40": 19, "40 to 60": 18, "60 to 80": 23, "80 to 100": 18, "100 to 120": 9, "120 to 140": 5, "140 to 160": 3, "over 160": 5}, "percent_of_heat_by_branch": {"1": 30, "2": 28, "3": 28, "4": 3, "5": 2, "6": 1, "7 to 24": 7}, "modes_that_carry_the_most_heat": [{"branch": 3, "at": "q = (1/11, 0, 1/5)", "equivalent_wavevectors": 8, "frequency_cm-1": 60, "speed_km_per_s": 6.1, "lifetime_ps": 130, "percent_of_heat": 5.0}, {"branch": 3, "at": "q = (1/11, 0, 0)", "equivalent_wavevectors": 4, "frequency_cm-1": 36, "speed_km_per_s": 5.7, "lifetime_ps": 200, "percent_of_heat": 3.7}, {"branch": 3, "at": "q = (0, 0, 1/5)", "equivalent_wavevectors": 2, "frequency_cm-1": 42, "speed_km_per_s": 5.8, "lifetime_ps": 300, "percent_of_heat": 3.3}, {"branch": 2, "at": "q = (1/11, 0, 0)", "equivalent_wavevectors": 4, "frequency_cm-1": 24, "speed_km_per_s": 3.8, "lifetime_ps": 380, "percent_of_heat": 3.1}, {"branch": 1, "at": "q = (1/11, 0, 0)", "equivalent_wavevectors": 4, "frequency_cm-1": 23, "speed_km_per_s": 3.6, "lifetime_ps": 250, "percent_of_heat": 1.9}, {"branch": 2, "at": "q = (1/11, 0, 1/5)", "equivalent_wavevectors": 8, "frequency_cm-1": 38, "speed_km_per_s": 3.9, "lifetime_ps": 110, "percent_of_heat": 1.7}, {"branch": 3, "at": "q = (1/11, 1/11, 1/5)", "equivalent_wavevectors": 8, "frequency_cm-1": 78, "speed_km_per_s": 6.4, "lifetime_ps": 45, "percent_of_heat": 1.7}, {"branch": 3, "at": "q = (1/11, 1/11, 0)", "equivalent_wavevectors": 4, "frequency_cm-1": 56, "speed_km_per_s": 6.1, "lifetime_ps": 88, "percent_of_heat": 1.6}], "heat_capacity_weighted_anharmonic_linewidth_percent_of_frequency": 0.76, "cubic_forces_at_classical_thermal_displacements_percent_of_harmonic": 15, "four_phonon_percent_of_heat_carrying_phonons_scattering": 4, "tunnelling_percent_of_conductivity": 0}, "ground_state": {"method": "r²SCAN", "program": "dft", "energy_above_hull_meV_per_atom": 47, "magnetic_order": "none"}, "notes_on_the_results": {"notes": ["The conductivity is the same in every direction, to within 0.1%.", "The conductivity would be 5% higher without four-phonon scattering, and 1% lower in the relaxation-time approximation.", "Our own correction for the longest sound waves, which phono3py's mesh samples poorly, gives 12% of the conductivity.", "By the fitted force constants, the lowest optical mode at Γ is 141 cm⁻¹, moving the atoms mostly along c, with 96% of its kinetic energy on In; and the lowest mode of the waves that double the cell, at q = (1/2, 1/2, 0), is 87 cm⁻¹, moving the atoms mostly perpendicular to c, with 93% of its kinetic energy on In.", "A separate calculation of its harmonic spectrum, by frozen waves, found no imaginary mode at its own wavevectors.", "The remaining notes are on the crystal's structure and ground state.", "At its size, the gap in r²SCAN is typically 20 to 40% too narrow, by our tests, and can be under half the real one."]}, "run_times": {"this_property": ["Drawing of randomly displaced supercells: 1 s on 4 vCPUs (Intel Xeon).", "r²SCAN single point, 134 runs: from 11 s (24 atoms, 18 k-points) to 41 s (32 atoms, 18 k-points) on 4 vCPUs (AMD EPYC), summing to 51 min.", "r²SCAN single point, 10 runs: from 9 s (40 atoms, 16 k-points) to 22 s (40 atoms, 36 k-points) on 16 vCPUs (AMD EPYC), summing to 2.0 min.", "r²SCAN DFPT permittivity and Born charges with their ground state (8 atoms, 400 k-points, further k-points of its own for the field's response): 27 s on 16 vCPUs (AMD EPYC).", "phono3py and FourPhonon, phonon Boltzmann transport with three-phonon scattering and randomly sampled four-phonon processes, after a fit of force constants to given forces (8 atoms, 1,210 three-phonon q-points): 2.8 min on 16 vCPUs (AMD EPYC).", "Together these used 4.8 vCPU-hours."]}}